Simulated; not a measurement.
{"formula": "Ca2MgPtO6", "space_group": "C2/m", "property": "band gap", "method": {"name": "HSE06, without phonons or spin–orbit coupling", "program": "dft", "known_error": "In our one test on a magnet of a 4d or 5d metal HSE06's gap was about 2 eV wider than the measured one, and in 44 magnetic insulators of 3d metals it missed by 0.7 eV on average."}, "notes": ["The least direct gap is taken within one spin.", "HSE06's band edges were sought on its k-mesh, at points where the ground state's bands lie at or near their edges, and where its own levels pointed to a narrower gap. So a place that symmetry doesn't fix is usually taken from those bands, and is only rough.", "HSE06 with spin–orbit coupling isn't set up here for magnets.", "Spin–orbit coupling, which is left out, may change this gap.", "Coordinates of k are in the reciprocal axes of the conventional cell.", "The remaining notes are on the crystal's structure and ground state.", "Without a U, r²SCAN can turn an insulating oxide or halide with moments into a metal.", "The magnetic orders were compared without spin–orbit coupling, which is strong on Pt, and can change which is lowest.", "r²SCAN can give a metal moments that are too large, or that the real one lacks, and can choose the wrong order."], "caution": "Some of these results are doubtful; see the notes after them.", "structure": {"cell": {"a": 9.417, "b": 5.463, "c": 5.516, "beta": 125.28}, "sites": [["Ca", "4i", 0.2494, 0, 0.7326], ["Mg", "2a", 0, 0, 0], ["Pt", "2d", 0, 0.5, 0.5], ["O", "4i", 0.258, 0, 0.1605], ["O", "8j", 0.0541, 0.2531, 0.3113]], "relaxed_in": "r²SCAN", "starting_structure": "a calculated one from the Alexandria database"}, "values": {"band_gap_eV": 0.19, "gap_type": "indirect", "valence_top_at": "near k = (0.97, 0.44, −0.49)", "conduction_bottom_at": "Γ", "least_direct_gap_eV": 0.56, "least_direct_gap_at": "near k = (0.87, 0.28, −0.47)", "band_gap_with_spin_orbit_eV": null, "sizes_of_the_largest_moments_within_atomic_spheres_μB": {"Pt": 0.65, "O": 0.21}}, "ground_state": {"method": "r²SCAN", "program": "dft", "energy_above_hull_meV_per_atom": 73, "band_gap_eV": 0.0, "band_gap_with_spin_orbit_eV": 0.0, "magnetic_order": "ferromagnetic"}, "notes_on_the_results": {"notes": ["Both edges belong to the minority spin.", "HSE06 can hold up moments and open a false gap in a compound of a 4d or 5d metal that is really a metal, as many ruthenates and molybdates are.", "The remaining notes are on the crystal's structure and ground state.", "The crystal's relaxation began in space group R-3 with 10 atoms in the primitive cell, and didn't keep that symmetry.", "By the formula's charges, its Pt has four 5d electrons, and in an octahedron spin–orbit coupling usually leaves such an ion with no moment (J = 0). So the real crystal may well have no moments on Pt, and no order of them. In our tests K₂OsBr₆ and Ba₂YIrO₆ kept their moments even with the coupling, though both are really non-magnetic (Warzanowski et al., doi:10.1103/PhysRevB.108.125120, 2023; and Hammerath et al., arXiv:1707.06027, 2017).", "Spin–orbit coupling takes the ground state's largest spin moment from 0.58 to 0.36 μB."]}, "run_times": {"this_property": ["HSE06 single point with band energies, 5 runs (10 atoms, 5×5×5 k-mesh, spin-polarised): from 49 s (bands at 15 k-points) to 65 s (bands at 12 k-points) on 16 vCPUs (AMD EPYC), summing to 4.5 min.", "PBEsol+U single point, 4 runs (10 atoms, 3×3×3 k-mesh, spin-polarised): 6 to 7 s each on 4 vCPUs (AMD EPYC), summing to 26 s.", "PBEsol+U search for the lowest filling of the orbitals (10 atoms, 3×3×3 k-mesh, spin-polarised, light settings): 16 s on 4 vCPUs (AMD EPYC).", "Together these used 75 vCPU-minutes."]}}